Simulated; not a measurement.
{"formula": "Ba4Se3S", "space_group": "Cmmm", "property": "effective masses", "method": {"name": "r²SCAN+rVV10 without spin–orbit coupling or phonons, as the bare bands' conductivity masses, averaged over each edge's carriers at 300 K", "program": "The DFT code and BoltzTraP2 26.3.1", "known_error": "In our tests against HSE06 with spin–orbit coupling, r²SCAN's mean masses were 8% off for the electrons of 12 semiconductors and 13% off for the holes of nine, which were mostly too light."}, "notes": ["A carrier's mass is the harmonic mean over directions.", "The distance to the next band is the least at one k-point, among the states within 0.1 eV of the edge.", "The remaining notes are on the crystal's structure and ground state.", "The gap in r²SCAN+rVV10 is typically 20 to 30% too narrow, by our tests."], "values": {"electron_mass_mₑ": 0.43, "electron_masses_by_direction_mₑ": {"along c": 0.42, "along a": 0.43, "along b": 0.43}, "electron_density_of_states_mass_mₑ": 1.0, "effective_density_of_conduction_states_at_300_K_per_cm3": 2.5e+19, "conduction_bottom_at": "Γ", "distance_to_the_next_conduction_band_eV": 0.0, "hole_mass_mₑ": 0.85, "hole_masses_by_direction_mₑ": {"along a": 0.81, "along b": 0.86, "along c": 0.88}, "hole_density_of_states_mass_mₑ": 2.0, "effective_density_of_valence_states_at_300_K_per_cm3": 7.1e+19, "valence_top_at": "Γ", "distance_to_the_next_valence_band_eV": 0.0}, "structure": {"cell": {"a": 9.271, "b": 13.11, "c": 4.634}, "sites": [["Ba", "4g", 0.2446, 0, 0], ["Ba", "4j", 0, 0.2472, 0.5], ["Se", "2c", 0.5, 0, 0.5], ["Se", "4e", 0.25, 0.25, 0], ["S", "2d", 0, 0, 0.5]], "relaxed_in": "r²SCAN+rVV10", "starting_structure": "a calculated one from the Alexandria database"}, "ground_state": {"method": "r²SCAN+rVV10", "program": "dft", "energy_above_hull_meV_per_atom": 5, "magnetic_order": "none"}, "run_times": {"this_property": ["r²SCAN+rVV10 single point with band energies (8 atoms, 32 k-points, bands at 45 k-points): 23 s on 4 vCPUs (AMD EPYC).", "r²SCAN+rVV10 single point with band energies, 5 runs (8 atoms, 32 k-points): from 10 s (bands at 246 k-points) to 14 s (bands at 268 k-points) on 16 vCPUs (AMD EPYC), summing to 58 s.", "BoltzTraP2, band interpolation and Boltzmann transport (8 atoms, 8 bands, 784 irreducible k-points): 32 s on 4 vCPUs (Intel Xeon).", "Together these used 19 vCPU-minutes."]}}